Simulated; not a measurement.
{"formula": "CuSn2Sb3", "space_group": "Cc", "property": "orbital make-up of the electronic states", "method": {"name": "r²SCAN+rVV10, with Löwdin's projections of the states", "program": "our DFT code", "known_error": "In our tests on 61 crystals, our DFT code and VASP agreed within 0.05 eV on a centre and 1 point on a share nine times in ten, but another choice of orbitals often changes a share by 10 to 60% of itself, and typically moves a centre by 0.1 eV, or by 0.3 for an early metal's d and 0.7 for a metal's p."}, "notes": ["Our DFT code projects the states on free atoms' orbitals, made orthogonal by Löwdin's method, and our own script averages over energy, so counts and shares are approximate.", "A shell's centre is the mean energy of the middle 80% of its filled states, over all its element's atoms, and its marks are the means around their 10% and 90% points. Its count includes its share of the bonds, so a formally empty shell has one too.", "Energies are from the Fermi level, and states are counted down to −12 eV, or −17 for Sn 5s, Sn 5p, Sb 5s and Sb 5p. A shell may have gaps between its marks, so its centre is a mean and needn't be a level. Weight in a distant band can pull a mark far out, and the centre too.", "Densities of states are of both spins, and are converged to about 5%, except beside narrow peaks and in dips. Those at the Fermi level are averaged over about 0.1 eV, so beside a steep edge they take in its tail.", "The rest of the states lies in shells that aren't named, such as most elements' outer s, or in no orbital, as between the atoms. Most metals' empty p shells aren't projected on, so their neighbours' counts and shares take in part of that weight.", "These states are calculated without spin–orbit coupling, which would split Sb 5p and Sn 5p."], "structure": {"cell": {"a": 7.728, "b": 13.352, "c": 7.716, "beta": 109.68}, "sites": [["Cu", "4a", 0, 0.0805, 0], ["Sn", "4a", 0.0046, 0.2453, 0.5131], ["Sn", "4a", 0.023, 0.4178, 0.0136], ["Sb", "4a", 0.3488, 0.0826, 0.1227], ["Sb", "4a", 0.3939, 0.2642, 0.6215], ["Sb", "4a", 0.4093, 0.4332, 0.1558]], "relaxed_in": "r²SCAN+rVV10", "starting_structure": "a calculated one from the Alexandria database"}, "values": {"filled_shells": {"Cu 3d": {"electrons_per_atom": 9.8, "centre_eV": -3.19, "lower_mark_eV": -3.9, "upper_mark_eV": -2.0}, "Sn 5s": {"electrons_per_atom": 1.4, "centre_eV": -8.25, "lower_mark_eV": -11.4, "upper_mark_eV": -4.8}, "Sn 5p": {"electrons_per_atom": 2.4, "centre_eV": null, "lower_mark_eV": null, "upper_mark_eV": -1.5}, "Sb 5s": {"electrons_per_atom": 1.7, "centre_eV": -9.87, "lower_mark_eV": -11.4, "upper_mark_eV": -4.7}, "Sb 5p": {"electrons_per_atom": 3.5, "centre_eV": -3.32, "lower_mark_eV": -6.6, "upper_mark_eV": -1.1}}, "states_at_the_fermi_level_per_eV_per_atom": 0.053, "mean_states_per_eV_per_atom_in_ranges_from_the_fermi_level": {"−1.5 to 0 eV": 0.32, "−0.3 to 0 eV": 0.073, "0 to 0.3 eV": 0.071, "0 to 1.5 eV": 0.47}, "shares_at_the_fermi_level_percent": {"Sb 5p": 54, "Sn 5p": 12, "Sn 5s": 12, "Cu 3d": 8, "Sb 5s": 8, "the rest": 5}, "states_at_the_fermi_level_per_eV_per_atom_of_its_element": {"Cu 3d": 0.026, "Sn 5s": 0.019, "Sn 5p": 0.02, "Sb 5s": 0.008, "Sb 5p": 0.058}}, "ground_state": {"method": "r²SCAN+rVV10", "program": "our DFT code", "energy_above_hull_meV_per_atom": 39, "magnetic_order": "none"}, "notes_on_the_results": {"notes": ["Part of Sn 5p lies far down, among the s bands, which pull its lower mark down to −10.0 eV, and can pull its centre too, which comes out at −3.99 eV, so neither is given as a value.", "Within 1.5 eV of the Fermi level the density of states, per eV and atom and averaged over about 0.1 eV, is highest (0.79) at +1.15 eV. Within 1.5 eV of the Fermi level it is lowest (0.046) at +0.05 eV."]}, "run_times": {"this_property": ["Our DFT code, r²SCAN+rVV10 single point with density of states (12 atoms, 180 k-points, 1,089-point k-mesh for the density of states): 2.4 min on 16 vCPUs (AMD EPYC)."]}}